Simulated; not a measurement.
{"formula": "Ba6IrCu2", "space_group": "Pnnm", "property": "orbital make-up of the electronic states", "method": {"name": "r²SCAN, with Löwdin's projections of the states", "program": "our DFT code", "known_error": "In our tests on 61 crystals, our DFT code and VASP agreed within 0.05 eV on a centre and 1 point on a share nine times in ten, but another choice of orbitals often changes a share by 10 to 60% of itself, and typically moves a centre by 0.1 eV, or by 0.3 for an early metal's d and 0.7 for a metal's p."}, "notes": ["Our DFT code projects the states on free atoms' orbitals, made orthogonal by Löwdin's method, and our own script averages over energy, so counts and shares are approximate.", "A shell's centre is the mean energy of the middle 80% of its filled states, over all its element's atoms, and its marks are the means around their 10% and 90% points. Its count includes its share of the bonds, so a formally empty shell has one too.", "Energies are from the Fermi level, and states are counted down to −12 eV, or −17 for Ba 5p. A shell may have gaps between its marks, so its centre is a mean and needn't be a level. Weight in a distant band can pull a mark far out, and the centre too.", "Densities of states are of both spins, and are converged to about 5%, except beside narrow peaks and in dips. Those at the Fermi level are averaged over about 0.1 eV, so beside a steep edge they take in its tail.", "The rest of the states lies in shells that aren't named, such as most elements' outer s, or in no orbital, as between the atoms. Most metals' empty p shells aren't projected on, so their neighbours' counts and shares take in part of that weight.", "The empty d shell of Ba is projected on for the shares, and not for the counts.", "The d shell of Ba is wide enough to take in part of the neighbours' states, so its weight at the Fermi level can be too high.", "These states are calculated without spin–orbit coupling, which would split Ba 5p and Ir 5d."], "values": {"filled_shells": {"Ba 5p": {"electrons_per_atom": 6.0, "centre_eV": -14.28, "lower_mark_eV": -14.5, "upper_mark_eV": -14.1}, "Ir 5d": {"electrons_per_atom": 8.9, "centre_eV": -2.0, "lower_mark_eV": -2.2, "upper_mark_eV": -1.8}, "Cu 3d": {"electrons_per_atom": 9.9, "centre_eV": -2.92, "lower_mark_eV": -3.0, "upper_mark_eV": -2.9}}, "states_at_the_fermi_level_per_eV_per_atom": 0.54, "mean_states_per_eV_per_atom_in_ranges_from_the_fermi_level": {"−1.5 to 0 eV": 0.52, "−0.3 to 0 eV": 0.45, "0 to 0.3 eV": 0.63, "0 to 1.5 eV": 1.41}, "shares_at_the_fermi_level_percent": {"Ba 5d": 64, "Ir 5d": 2, "Cu 3d": 1, "the rest": 33}, "states_at_the_fermi_level_per_eV_per_atom_of_its_element": {"Ba 5d": 0.52, "Ir 5d": 0.092, "Cu 3d": 0.015}}, "structure": {"cell": {"a": 7.61, "b": 8.008, "c": 13.528}, "sites": [["Ba", "4g", 0.2199, 0.3168, 0], ["Ba", "8h", 0.2301, 0.841, 0.1591], ["Ir", "2a", 0, 0, 0], ["Cu", "4f", 0, 0.5, 0.1782]], "relaxed_in": "r²SCAN", "starting_structure": "a calculated one from the Alexandria database"}, "ground_state": {"method": "r²SCAN", "program": "our DFT code", "energy_above_hull_meV_per_atom": 68, "magnetic_order": "none"}, "notes_on_the_results": {"notes": ["Within 1.5 eV of the Fermi level the density of states, per eV and atom and averaged over about 0.1 eV, is highest (2.06) at +1.05 eV. Unaveraged, it is under 0.002, as in a gap or a very light band, from about −1.73 to −1.33 eV."]}, "run_times": {"this_property": ["Our DFT code, r²SCAN single point with density of states, 2 runs (18 atoms, 75 k-points, 360-point k-mesh for the density of states): 66 s to 1.9 min each on 16 vCPUs.", "Of these, the runs added for the analysis of the shells (methods run: r²SCAN) used 18 vCPU-minutes.", "Of these, the runs added for the analysis of the Fermi level (methods run: r²SCAN) used 30 vCPU-minutes.", "A calculation may also rest on runs that weren't added for it."]}}